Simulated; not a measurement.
{"formula": "Ag3CrO4F", "space_group": "P-43m", "property": "band gap", "method": {"name": "HSE06, without phonons or spin–orbit coupling, but for the values that name the coupling", "program": "dft", "known_error": "We have no test on chromates, and in our tests on 35 oxides of other early transition metals with wide gaps, HSE06 lay 1.0 eV above the measured edge of absorption on average."}, "notes": ["The chromate ion also absorbs light below this gap, by an excitation within the ion, so the gap is no edge of absorption."], "structure": {"cell": {"a": 5.033}, "sites": [["Ag", "3c", 0, 0.5, 0.5], ["Cr", "1a", 0, 0, 0], ["O", "4e", 0.1896, 0.1896, 0.1896], ["F", "1b", 0.5, 0.5, 0.5]], "relaxed_in": "r²SCAN", "starting_structure": "a calculated one, made by putting other elements into a structure from the Materials Project or the Crystallography Open Database and relaxing it with the learned potential PET-OMat"}, "values": {"band_gap_eV": 2.47, "gap_type": "indirect", "valence_top_at": "M", "conduction_bottom_at": "Γ", "least_direct_gap_eV": 2.79, "least_direct_gap_at": "M", "band_gap_with_spin_orbit_eV": 2.45}, "ground_state": {"method": "r²SCAN", "program": "dft", "energy_above_hull_meV_per_atom": 12, "band_gap_eV": 1.45, "magnetic_order": "none"}, "notes_on_the_results": {"notes": ["The gap with spin–orbit coupling is HSE06's, less the 0.02 eV that the coupling takes from the gap in r²SCAN on this structure."]}, "run_times": {"this_property": ["HSE06 single point with band energies (9 atoms, 108 k-points, bands at 2 k-points): 22 s on 16 vCPUs (AMD EPYC).", "r²SCAN+SOC single point with band energies (9 atoms, 5×5×5 k-mesh, with a search for the band edges over many further k-points): 12 s on 16 vCPUs (AMD EPYC).", "Together these used 9.1 vCPU-minutes.", "Of these, the runs added for a study of the band edges with spin–orbit coupling (methods run: r²SCAN+SOC) used 3.2 vCPU-minutes.", "A calculation may also rest on runs that weren't added for it."]}}